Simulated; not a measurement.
{"formula": "NaCr5Se8", "space_group": "C2/m", "property": "band gap", "method": {"name": "HSE06, without phonons or spin–orbit coupling", "program": "dft", "known_error": "In our tests on 44 magnetic insulators of 3d metals, HSE06 missed the measured gap, mostly an edge of absorption, by 0.7 eV on average, and was usually too wide."}, "notes": ["The least direct gap is taken within one spin.", "HSE06's band edges were sought on its k-mesh, at points where the ground state's bands lie at or near their edges, and where its own levels pointed to a narrower gap. So a place that symmetry doesn't fix is usually taken from those bands, and is only rough.", "HSE06 can open a false gap in a magnetic chalcogenide, pnictide or intermetallic compound of V, Cr, Fe, Co or Ni that is really a metal, or make a real gap far too wide: in one of our tests three times the measured one.", "Coordinates of k are in the reciprocal axes of the conventional cell.", "The remaining notes are on the crystal's structure and ground state.", "r²SCAN can choose the wrong magnetic order, or give one to a crystal that really has none."], "values": {"band_gap_eV": 0.8, "gap_type": "indirect", "valence_top_at": "Γ", "conduction_bottom_at": "near k = (0.01, 0.22, −0.47)", "least_direct_gap_eV": 1.08, "least_direct_gap_at": "near k = (0.03, 0.13, 0.15)"}, "structure": {"cell": {"a": 19.059, "b": 3.664, "c": 8.987, "beta": 106.44}, "sites": [["Na", "2a", 0, 0, 0], ["Cr", "2d", 0, 0.5, 0.5], ["Cr", "4i", 0.1561, 0, 0.4664], ["Cr", "4i", 0.2044, 0, 0.8338], ["Se", "4i", 0.0774, 0, 0.6475], ["Se", "4i", 0.2629, 0, 0.3469], ["Se", "4i", 0.3303, 0, 0.0119], ["Se", "4i", 0.4211, 0, 0.6892]], "relaxed_in": "r²SCAN", "starting_structure": "a calculated one from the Materials Project"}, "ground_state": {"method": "r²SCAN", "program": "dft", "energy_above_hull_meV_per_atom": 15, "band_gap_eV": 0.51, "magnetic_order": "ferromagnetic"}, "notes_on_the_results": {"notes": ["Both edges belong to the majority spin."]}, "run_times": {"this_property": ["HSE06 single point with band energies (14 atoms, 36 k-points, bands at 8 k-points, spin-polarised): 94 s on 16 vCPUs (AMD EPYC).", "PBEsol+U single point, 6 runs (14 atoms, 10 k-points, spin-polarised): 12 to 21 s each on 4 vCPUs, summing to 91 s.", "PBEsol+U search for the lowest filling of the orbitals (14 atoms, 10 k-points, spin-polarised, light settings): 14 s on 4 vCPUs (AMD EPYC).", "HSE06 single point with band energies (14 atoms, 36 k-points, bands at 8 k-points, spin-polarised): 8.3 min on 16 vCPUs (AMD EPYC).", "Together these used 2.8 vCPU-hours."]}}